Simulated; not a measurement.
{"formula": "RuP2O7", "space_group": "P-1", "property": "magnetic ordering temperature, exchange couplings and magnons", "method": {"name": "r²SCAN fit to collinear orders' energies, with a classical Monte Carlo", "program": "The DFT code and UppASD 6.0.2", "known_error": "On insulators in our tests, it came within a quarter of the measured ordering temperature for 8 of 17, and was mostly too high."}, "notes": ["The couplings are from the energies of collinear orders, with the relaxed crystal held. 14 runs were made, in cells of up to 40 atoms. The k-meshes have 45 to 72 points.", "The magnons are from linear spin-wave theory without anisotropy.", "The Curie–Weiss temperature is much rougher than an ordering temperature, and can have the wrong sign where couplings compete.", "A coupling's neighbours are the number of such pairs that an atom of its first site has, on average.", "With the same couplings, quantum spins S would have mean-field and Curie–Weiss temperatures (S + 1)/S times as large as these classical ones.", "An element's sites are numbered as they come in the structure.", "The remaining notes are on the crystal's structure and ground state.", "r²SCAN can choose the wrong magnetic order, or give one to a crystal that really has none."], "caution": "The crystal's structure or ground state is in some doubt; see the notes after the results.", "values": {"neel_temperature_K": 35, "mean_field_temperature_K": 54, "curie_weiss_temperature_K": -55, "model_keeps_the_order": true, "magnon_bandwidth_meV": 16, "fastest_magnon_speed_km_per_s": 7.8, "slowest_magnon_speed_km_per_s": 2.8, "mean_spins_with_what_they_induce_μB": {"Ru1": 2.0, "Ru2": 2.0}, "chief_couplings": [{"pair": "Ru1–Ru1", "distance_Å": 4.81, "neighbours": 2, "spins": "opposed", "J_meV": -3.94}, {"pair": "Ru1–Ru1", "distance_Å": 6.88, "neighbours": 2, "spins": "opposed", "J_meV": 0.26}, {"pair": "Ru2–Ru2", "distance_Å": 4.81, "neighbours": 2, "spins": "opposed", "J_meV": -2.4}, {"pair": "Ru1–Ru2", "distance_Å": 5.2, "neighbours": 2, "spins": "opposed", "J_meV": -1.35}, {"pair": "Ru1–Ru2", "distance_Å": 5.49, "neighbours": 2, "spins": "opposed", "J_meV": -2.67}, {"pair": "Ru1–Ru2", "distance_Å": 6.19, "neighbours": 2, "spins": "parallel", "J_meV": -0.47}, {"pair": "Ru1–Ru2", "distance_Å": 6.21, "neighbours": 2, "spins": "parallel", "J_meV": 0.39}]}, "structure": {"cell": {"a": 4.809, "b": 6.881, "c": 7.978, "alpha": 91.79, "beta": 92.15, "gamma": 107.31}, "sites": [["Ru", "1a", 0, 0, 0], ["Ru", "1h", 0.5, 0.5, 0.5], ["P", "2i", 0.0387, 0.6478, 0.2692], ["P", "2i", 0.3829, 0.7457, 0.8135], ["O", "2i", 0.116, 0.3308, 0.571], ["O", "2i", 0.13, 0.8409, 0.1734], ["O", "2i", 0.1789, 0.5234, 0.8527], ["O", "2i", 0.1992, 0.8919, 0.8295], ["O", "2i", 0.3088, 0.5796, 0.3034], ["O", "2i", 0.3703, 0.2212, 0.0546], ["O", "2i", 0.4698, 0.7427, 0.6318]], "relaxed_in": "r²SCAN", "starting_structure": "a calculated one from the Open Quantum Materials Database"}, "ground_state": {"method": "r²SCAN", "program": "dft", "energy_above_hull_meV_per_atom": 0, "magnetic_order": "antiferromagnetic"}, "notes_on_the_results": {"notes": ["They are fitted to E = −Σ J e·e over pairs of unit vectors, so a positive J favours parallel spins. There are 7 couplings, out to 6.9 Å, which take in those of longer bonds. The fit misses the energies by 0.04 meV per spin, where those energies span 14 meV per spin.", "All of one atom's couplings add up to: Ru1 +15.3, Ru2 +12.7 meV. In such a sum each counts as positive where it favours this order. In the model, parallel spins lie 14 meV per spin above this order, with the structure held.", "In the model this order is stable against every small turn, so no spiral, canting or other order lies lower.", "The remaining notes are on the crystal's structure and ground state.", "Without a U, the gap in r²SCAN of a compound with moments on an open d shell can be several times too narrow.", "The ground state leaves out spin–orbit coupling, which is strong on Ru, and can change or remove the moments, and with them the order and any gap."]}, "run_times": {"this_property": ["r²SCAN single point, 14 runs (spin-polarised): from 12 s (20 atoms, 72 k-points) to 75 s (40 atoms, 45 k-points) on 16 vCPUs, summing to 6.7 min.", "UppASD, classical Heisenberg Monte Carlo temperature scan with the model's ground state and spin waves (4 spins and 22 couplings per cell, supercells of some thousands of spins): 27 s on 16 vCPUs (AMD EPYC).", "Together these used 1.9 vCPU-hours."]}}